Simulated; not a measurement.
{"formula": "Y2Cr2Ge2C", "space_group": "C2/m", "property": "Bader charges", "method": {"name": "r²SCAN, with Bader's analysis of the density", "program": "our DFT code", "known_error": "In our tests on over 100 crystals, our DFT code's and VASP's mean charges of an element differed by 0.01 e in the median, and by about 0.3 e at most, in perchlorates, where our DFT code's match a calculation with all the electrons."}, "notes": ["A Bader charge is not an oxidation state: in a salt it's usually smaller, and in an alloy it also counts how the atoms share the space.", "Our own script averages the atoms' charges, and gives any maximum of the density on a bond between two like atoms of a non-metal or metalloid to those atoms.", "Electrons between the atoms, as in an electride, count as an atom's unless the density has a maximum there.", "The remaining notes are on the crystal's structure and ground state.", "r²SCAN can give a metal moments that are too large, or that the real one lacks, and can choose the wrong order."], "structure": {"cell": {"a": 10.798, "b": 3.941, "c": 7.026, "beta": 125.62}, "sites": [["Y", "4i", 0.4347, 0, 0.7101], ["Cr", "4i", 0.2009, 0, 0.0771], ["Ge", "4i", 0.1446, 0, 0.6732], ["C", "2a", 0, 0, 0]], "relaxed_in": "r²SCAN", "starting_structure": "a calculated one from the Alexandria database"}, "values": {"mean_charges_e": {"Y": 1.72, "Cr": 0.59, "Ge": -1.4, "C": -1.83}, "mean_basin_volumes_Å3": {"Y": 15.3, "Cr": 13.0, "Ge": 24.5, "C": 15.9}}, "ground_state": {"method": "r²SCAN", "program": "our DFT code", "energy_above_hull_meV_per_atom": 0, "magnetic_order": "antiferromagnetic"}, "run_times": {"this_property": ["Our DFT code, r²SCAN single point with Bader charges (14 atoms, 400 k-points, spin-polarised): 74 s on 16 vCPUs (AMD EPYC)."]}}